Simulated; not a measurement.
{"formula": "Zr3TiPd2", "space_group": "P4mm", "property": "relaxed structure and formation energy", "method": {"name": "r²SCAN", "program": "dft", "known_error": "On alloys and other crystals with few anions or none in our tests, it missed measured formation enthalpies by 0.05 eV per atom and volumes by 1.5% on average. Its competing phases and elements may have used any of our builds. Put on one zero, their energies agreed within 0.13 meV per atom in nine of ten, but about one magnetic run in fifty ended in another state."}, "notes": ["A learned potential took the relaxation's first steps, and DFT finished it. No distortion of lower symmetry was looked for, except any that an order of spins or orbitals brings, so the crystal may be unstable against one.", "The hull is built from a list of measured and predicted phases of these elements, in the same method. Most of those were relaxed by a learned potential and then loosely by DFT, which in a few left the potential's cell as it was.", "In our tests the cohesive energies of 22 transition metals missed by 0.4 eV per atom on average, and a compound carries its elements' errors in proportion.", "The states at the Fermi level are averaged over about 0.1 eV.", "A label such as Zr1 counts that element's sites, in the structure's order.", "The formation energy is relative to ω-Zr (lower in r²SCAN than its usual form), ω-Ti (lower in r²SCAN than its usual form) and fcc Pd (ferromagnetic in r²SCAN, unlike the real metal; the moments lower that metal by about 10 meV per Pd atom).", "Our list of phases has no other structure of this formula, so none was compared."], "values": {"formation_energy_eV_per_atom": -0.462, "energy_above_hull_meV_per_atom": 19, "cohesive_energy_eV_per_atom": 5.45, "band_gap_eV": 0.0, "states_at_fermi_level_per_eV_per_atom": 0.67, "unenhanced_sommerfeld_coefficient_mJ_per_K2_per_mol_of_atoms": 1.59, "density_g_per_cm3": 7.78, "volume_Å3_per_atom": 19.01, "magnetic_order": "none", "dimensions_of_bonding": 3, "is_polar": true, "nearest_neighbours_Å": {"Ti–Pd": 2.75, "Zr–Pd": 2.89}, "neighbours": {"Zr1": "5 Pd (4 at 2.89 and 1 at 3.35 Å), 4 Ti at 2.96 Å and 5 Zr (4 at 3.27 and 1 at 3.49 Å)", "Zr2": "4 Pd at 2.90 Å and 9 Zr (4 at 3.11, 4 at 3.27 and 1 at 3.49 Å)", "Zr3": "4 Pd at 2.91 Å, 8 Zr (4 at 3.11 and 4 at 3.27 Å) and 1 Ti at 3.26 Å", "Ti": "4 Pd at 2.75 Å, 5 Zr (4 at 2.96 and 1 at 3.26 Å) and 4 Ti at 3.27 Å", "Pd1": "4 Ti at 2.75 Å, 5 Zr (4 at 2.91 and 1 at 3.35 Å) and 4 Pd at 3.27 Å", "Pd2": "8 Zr (4 at 2.89 and 4 at 2.90 Å) and 4 Pd at 3.27 Å"}, "lowest_mixture_of_other_formulas": [{"formula": "Zr2Pd", "space_group": "I4/mmm", "share_of_atoms": 0.75, "formation_energy_eV_per_atom": -0.49, "structure_is_from": "the Materials Project"}, {"formula": "Ti2Pd", "space_group": "I4/mmm", "share_of_atoms": 0.25, "formation_energy_eV_per_atom": -0.453, "structure_is_from": "the Materials Project"}], "energy_above_that_mixture_meV_per_atom": 19}, "structure": {"cell": {"a": 3.266, "c": 10.696}, "sites": [["Zr", "1a", 0, 0, 0], ["Zr", "1a", 0, 0, 0.3261], ["Zr", "1b", 0.5, 0.5, 0.5212], ["Ti", "1b", 0.5, 0.5, 0.8262], ["Pd", "1a", 0, 0, 0.6872], ["Pd", "1b", 0.5, 0.5, 0.1626]], "relaxed_in": "r²SCAN", "before_relaxation": {"source": "a calculated one from the Open Quantum Materials Database", "space_group": "P4mm", "cell": {"a": 3.282, "c": 10.634}, "sites": [["Zr", "1a", 0, 0, 0], ["Zr", "1a", 0, 0, 0.3286], ["Zr", "1b", 0.5, 0.5, 0.5223], ["Ti", "1b", 0.5, 0.5, 0.8275], ["Pd", "1a", 0, 0, 0.689], ["Pd", "1b", 0.5, 0.5, 0.1656]]}}, "notes_on_the_results": {"notes": ["The relaxed crystal is itself among the listed phases, one from OQMD.", "No lower state came from starting with parallel or opposed spins."]}, "run_times": {"relaxation_and_ground_state": ["The learned potential PET-MAD, first guess at the structure, which DFT may not use (6 atoms): 13 s on 4 vCPUs (AMD EPYC).", "r²SCAN single point, 10 runs: from 10 s (6 atoms, 288 k-points, light settings) to 46 s (12 atoms, 144 k-points, spin-polarised, light settings) on 4 vCPUs (AMD EPYC), summing to 4.0 min.", "r²SCAN relaxation (6 atoms, 324 k-points, 7 steps): 22 s on 4 vCPUs (AMD EPYC).", "r²SCAN relaxation (6 atoms, 726 k-points, 5 steps): 12 s on 16 vCPUs (AMD EPYC).", "r²SCAN single point with band energies (6 atoms, 392 k-points, bands at 198 k-points): 32 s on 4 vCPUs (AMD EPYC).", "Together these used 23 vCPU-minutes."]}}